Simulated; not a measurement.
{"series": "A free film of polar orthorhombic (Pca2₁) HfO2 with (111) faces, 2 layers of cations thick, bare", "what_changes": "the strain", "about": "These values are gathered from the members' own records, and the series may have further members that aren't given here. A pair of members is compared in the methods that have both. The methods disagree on it if two put it in opposite orders, each by more than any stated margin, and it's otherwise too close to tell if one is within that margin. Signs are counted likewise. A percentage is null where the mean size is within the margin. Agreement between methods doesn't show that they're right.", "quantities": [{"quantity": "the film's energy over the compound's usual crystal, in meV per cation", "methods_and_checks": ["Single points, in VASP unless another code is named, on r²SCAN+rVV10 structures that the learned potential PET-MAD searched, at 0 K with static nuclei. One-shot HSE06 is HSE06's energy and levels on r²SCAN+rVV10's orbitals, without self-consistency. r²SCAN+rVV10's bare surface energies, as means over Wulff shapes, against 17 measured on oxides, nearly all by calorimetry on powders: 28% off on average (our mark is 25%), and 7 are too large in size; the changes between them are 79% off (mark 50%), and 37 of 49 go the right way. This missed our marks. The measurements disagree too: monoclinic ZrO2 has 3.45 J/m² by its heat of solution (Radha et al., 2009), and 1.93 by that of adsorbing water (Drazin and Castro, 2015). r²SCAN+rVV10's shifts of the outer atoms, against 18 from diffraction on TiO2, Al2O3, MgO and ZnO: 64% off on average (our mark is 40%), and 12 are too large in size; 16 of 18 have the right sign. This missed our marks. A search with twice the effort, from another seed, found a lower form, by over 0.02 J/m², in 0 of 40 bare films that keep their phase. The largest gain was 0.00 J/m², or 0% of their mean surface energy. The records give the forms so found, but a film with no such start may have missed as much."], "members": [{"member": "at its crystal's own lattice", "note": "Its faces have over 11 μC/cm² of uncancelled charge. Its polar shift is only rough, and can be off by up to 40% of the crystal's. It's taken from its middle cations' bonded anions alone, as the film is too thin or too rearranged for their whole cages.", "r²SCAN+rVV10": 1168.6, "r²SCAN": 1016.8, "PBEsol": 959.7, "LDA": 1117.8, "one-shot HSE06": 933.4, "HSE06": 930.8}, {"member": "with its lattice free", "note": "It has left its phase, as it was cut.", "r²SCAN+rVV10": 862.9, "r²SCAN": 745.2, "PBEsol": 681.5, "LDA": 772.7, "one-shot HSE06": 669.1, "HSE06": 668.4}], "agreement": {"margin": 7.0, "all methods": {"on_each_member's_sign": {"agree": 2, "disagree": 0}, "on_each_pair's_order": {"agree": 1, "disagree": 0}}, "r²SCAN against r²SCAN+rVV10": {"on_each_member's_sign": {"agree": 2, "disagree": 0}, "on_each_pair's_order": {"agree": 1, "disagree": 0}, "mean_difference": -135.0, "mean_absolute_difference_as_percent_of_the_mean_size": 13.3, "mean_absolute_difference_in_changes_between_members_as_percent_of_their_mean_size": 11.2}, "PBEsol against r²SCAN+rVV10": {"on_each_member's_sign": {"agree": 2, "disagree": 0}, "on_each_pair's_order": {"agree": 1, "disagree": 0}, "mean_difference": -195.0, "mean_absolute_difference_as_percent_of_the_mean_size": 19.2, "mean_absolute_difference_in_changes_between_members_as_percent_of_their_mean_size": 9.0}, "LDA against r²SCAN+rVV10": {"on_each_member's_sign": {"agree": 2, "disagree": 0}, "on_each_pair's_order": {"agree": 1, "disagree": 0}, "mean_difference": -70.5, "mean_absolute_difference_as_percent_of_the_mean_size": 6.9, "mean_absolute_difference_in_changes_between_members_as_percent_of_their_mean_size": 12.9}, "one-shot HSE06 against r²SCAN+rVV10": {"on_each_member's_sign": {"agree": 2, "disagree": 0}, "on_each_pair's_order": {"agree": 1, "disagree": 0}, "mean_difference": -214.0, "mean_absolute_difference_as_percent_of_the_mean_size": 21.1, "mean_absolute_difference_in_changes_between_members_as_percent_of_their_mean_size": 13.5}, "HSE06 against r²SCAN+rVV10": {"on_each_member's_sign": {"agree": 2, "disagree": 0}, "on_each_pair's_order": {"agree": 1, "disagree": 0}, "mean_difference": -216.0, "mean_absolute_difference_as_percent_of_the_mean_size": 21.3, "mean_absolute_difference_in_changes_between_members_as_percent_of_their_mean_size": 14.2}}}, {"quantity": "the film's gap, in eV", "methods_and_checks": ["Single points, in VASP unless another code is named, on r²SCAN+rVV10 structures that the learned potential PET-MAD searched, at 0 K with static nuclei. One-shot HSE06 is HSE06's energy and levels on r²SCAN+rVV10's orbitals, without self-consistency. The crystals' ionisation energies in HSE06, one-shot or self-consistent, against 9 from photoemission on oxides and GaN: 7% off on average (our mark is 10%), and 3 are too large in size; the changes between them are 71% off (mark 50%), and 24 of 27 go the right way. This missed our marks. A search with twice the effort, from another seed, found a lower form, by over 0.02 J/m², in 0 of 40 bare films that keep their phase. The largest gain was 0.00 J/m², or 0% of their mean surface energy. The records give the forms so found, but a film with no such start may have missed as much. One-shot gaps are wider than self-consistent ones by 10% in TiO2, 32% in CeO2, and within 5% of them in our other compounds that had both."], "members": [{"member": "at its crystal's own lattice", "note": "Its faces have over 11 μC/cm² of uncancelled charge. Its polar shift is only rough, and can be off by up to 40% of the crystal's. It's taken from its middle cations' bonded anions alone, as the film is too thin or too rearranged for their whole cages.", "r²SCAN+rVV10": 4.3, "one-shot HSE06": 5.45, "HSE06": 5.27}, {"member": "with its lattice free", "note": "It has left its phase, as it was cut.", "r²SCAN+rVV10": 4.94, "one-shot HSE06": 6.16, "HSE06": 6.06}], "agreement": {"margin": 0.05, "all methods": {"on_each_member's_sign": {"agree": 2, "disagree": 0}, "on_each_pair's_order": {"agree": 1, "disagree": 0}}, "one-shot HSE06 against r²SCAN+rVV10": {"on_each_member's_sign": {"agree": 2, "disagree": 0}, "on_each_pair's_order": {"agree": 1, "disagree": 0}, "mean_difference": 1.19, "mean_absolute_difference_as_percent_of_the_mean_size": 25.6, "mean_absolute_difference_in_changes_between_members_as_percent_of_their_mean_size": 10.9}, "HSE06 against r²SCAN+rVV10": {"on_each_member's_sign": {"agree": 2, "disagree": 0}, "on_each_pair's_order": {"agree": 1, "disagree": 0}, "mean_difference": 1.04, "mean_absolute_difference_as_percent_of_the_mean_size": 22.6, "mean_absolute_difference_in_changes_between_members_as_percent_of_their_mean_size": 23.4}}}, {"quantity": "the vacuum's level beside the polarisation's negative face, over that beside its positive one, in eV", "methods_and_checks": ["Single points, in VASP unless another code is named, on r²SCAN+rVV10 structures that the learned potential PET-MAD searched, at 0 K with static nuclei. One-shot HSE06 is HSE06's energy and levels on r²SCAN+rVV10's orbitals, without self-consistency. It hasn't been checked against measurements. A search with twice the effort, from another seed, found a lower form, by over 0.02 J/m², in 0 of 40 bare films that keep their phase. The largest gain was 0.00 J/m², or 0% of their mean surface energy. The records give the forms so found, but a film with no such start may have missed as much."], "members": [{"member": "at its crystal's own lattice", "note": "Its faces have over 11 μC/cm² of uncancelled charge. Its polar shift is only rough, and can be off by up to 40% of the crystal's. It's taken from its middle cations' bonded anions alone, as the film is too thin or too rearranged for their whole cages.", "r²SCAN+rVV10": 0.82, "r²SCAN": 0.83, "PBEsol": 0.76, "LDA": 0.76}, {"member": "with its lattice free", "note": "It has left its phase, as it was cut.", "r²SCAN+rVV10": 0.0, "r²SCAN": 0.0, "PBEsol": 0.0, "LDA": 0.0}], "agreement": {"margin": 0.05, "all methods": {"on_each_member's_sign": {"agree": 1, "disagree": 0, "too_close_to_tell": 1}, "on_each_pair's_order": {"agree": 1, "disagree": 0}}, "r²SCAN against r²SCAN+rVV10": {"on_each_member's_sign": {"agree": 1, "disagree": 0, "too_close_to_tell": 1}, "on_each_pair's_order": {"agree": 1, "disagree": 0}, "mean_difference": 0.005, "mean_absolute_difference_as_percent_of_the_mean_size": 1.2, "mean_absolute_difference_in_changes_between_members_as_percent_of_their_mean_size": 1.2}, "PBEsol against r²SCAN+rVV10": {"on_each_member's_sign": {"agree": 1, "disagree": 0, "too_close_to_tell": 1}, "on_each_pair's_order": {"agree": 1, "disagree": 0}, "mean_difference": -0.03, "mean_absolute_difference_as_percent_of_the_mean_size": 7.3, "mean_absolute_difference_in_changes_between_members_as_percent_of_their_mean_size": 7.3}, "LDA against r²SCAN+rVV10": {"on_each_member's_sign": {"agree": 1, "disagree": 0, "too_close_to_tell": 1}, "on_each_pair's_order": {"agree": 1, "disagree": 0}, "mean_difference": -0.03, "mean_absolute_difference_as_percent_of_the_mean_size": 7.3, "mean_absolute_difference_in_changes_between_members_as_percent_of_their_mean_size": 7.3}}}]}